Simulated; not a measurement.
{"formula": "Cd2ZnSe3", "space_group": "Imm2", "property": "infrared spectrum", "method": {"name": "r²SCAN+rVV10, from the harmonic vibrations at Γ and the Born charges, with the response to a field in r²SCAN", "program": "dft", "known_error": "In our tests of r²SCAN on 200 measured infrared and Raman lines of 41 crystals, half of the frequencies were within 1.6% and nine in ten within 7%, soft ones worst, but no intensity was compared with a measurement."}, "notes": ["By symmetry, the optical modes are 2A2, seen in Raman spectra alone; and 5A1 + 3B1 + 5B2, seen in both Raman and infrared spectra.", "The lines are at their harmonic, transverse frequencies. Stability away from Γ wasn't calculated. Only some are described one by one, mostly the strongest. Intensities are areas, averaged over directions and for a mole of the formula as it's written. A relative one has the largest as 100, and is null where symmetry forbids the line. Brackets give the direction of the field that is absorbed. Only the main shares of the kinetic energy are given. A line with no motion named may still stretch bonds.", "The remaining notes are on the crystal's structure and ground state.", "The gap in r²SCAN+rVV10 is typically 20 to 30% too narrow, by our tests."], "caution": "Some of these results are doubtful; see the notes after them.", "structure": {"cell": {"a": 4.181, "b": 12.612, "c": 5.973}, "sites": [["Cd", "4d", 0, 0.3367, 0], ["Zn", "2a", 0, 0, 0.0014], ["Se", "2b", 0, 0.5, 0.7235], ["Se", "4d", 0, 0.1586, 0.7676]], "relaxed_in": "r²SCAN+rVV10", "starting_structure": "a calculated one from the Alexandria database"}, "values": {"infrared_active_lines": 13, "strongest_line_cm-1": 173, "its_intensity_km_per_mol": 259, "total_intensity_km_per_mol": 983, "highest_polar_longitudinal_frequency_cm-1": 233, "lines": [{"frequency_cm-1": 41, "symmetry": "A2", "relative_intensity": null, "raman_active": true, "kinetic_energy": "Cd 70%, Se 30%"}, {"frequency_cm-1": 138, "symmetry": "B2 (∥ b)", "relative_intensity": 9, "raman_active": true, "kinetic_energy": "Cd 60%, Se 22%, Zn 18%"}, {"frequency_cm-1": 170, "symmetry": "B2 (∥ b)", "relative_intensity": 16, "raman_active": true, "kinetic_energy": "Se 88%"}, {"frequency_cm-1": 173, "symmetry": "B1 (∥ a)", "relative_intensity": 100, "raman_active": true, "kinetic_energy": "Se 60%, Cd 35%"}, {"frequency_cm-1": 179, "symmetry": "A1 (∥ c)", "relative_intensity": 86, "raman_active": true, "kinetic_energy": "Se 68%, Cd 23%"}, {"frequency_cm-1": 183, "symmetry": "B2 (∥ b)", "relative_intensity": 78, "raman_active": true, "kinetic_energy": "Se 55%, Cd 26%, Zn 19%"}, {"frequency_cm-1": 188, "symmetry": "A1 (∥ c)", "relative_intensity": 16, "raman_active": true, "kinetic_energy": "Se 81%"}, {"frequency_cm-1": 194, "symmetry": "B1 (∥ a)", "relative_intensity": 26, "raman_active": true, "kinetic_energy": "Se 57%, Zn 42%", "motion": "stretches Zn–Se"}, {"frequency_cm-1": 210, "symmetry": "A1 (∥ c)", "relative_intensity": 17, "raman_active": true, "kinetic_energy": "Se 64%, Zn 32%", "motion": "stretches Zn–Se"}, {"frequency_cm-1": 216, "symmetry": "B2 (∥ b)", "relative_intensity": 25, "raman_active": true, "kinetic_energy": "Se 64%, Zn 31%", "motion": "stretches Zn–Se"}], "all_absorbing_lines_cm-1": [54, 67, 73, 138, 144, 170, 173, 179, 183, 188, 194, 210, 216], "their_relative_intensities": [0, 0, 0, 9, 6, 16, 100, 86, 78, 16, 26, 17, 25]}, "ground_state": {"method": "r²SCAN+rVV10", "program": "dft", "energy_above_hull_meV_per_atom": 8, "magnetic_order": "none"}, "notes_on_the_results": {"notes": ["The second strongest line, at 179 cm⁻¹, is 86% as strong as the strongest, so a small error could make them change places.", "The Born charges, as means over directions and each element's atoms, are 2.21 for Cd, 2.11 for Zn and −2.18 for Se."]}, "run_times": {"this_property": ["r²SCAN+rVV10 finite-difference Γ-point phonons with their ground state (6 atoms, 144 k-points): 3.1 min on 16 vCPUs (Intel Xeon).", "r²SCAN DFPT permittivity and Born charges with their ground state (6 atoms, 144 k-points, 672-point k-mesh for the field's response in a reduced basis): 2.2 min on 16 vCPUs (AMD EPYC).", "Together these used 85 vCPU-minutes."]}}